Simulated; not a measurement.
{"formula": "LiCaMoO4Cl", "space_group": "P2_1/m", "property": "band gap", "method": {"name": "HSE06, without phonons or spin–orbit coupling, but for the values that name the coupling", "program": "dft"}, "notes": ["Coordinates of k are in the reciprocal axes of the conventional cell."], "structure": {"cell": {"a": 5.3, "b": 7.322, "c": 7.464, "beta": 91.82}, "sites": [["Li", "2a", 0, 0, 0], ["Ca", "2e", 0.3267, 0.25, 0.2679], ["Mo", "2e", 0.5201, 0.25, 0.7854], ["O", "2e", 0.2736, 0.25, 0.9413], ["O", "2e", 0.3832, 0.25, 0.5691], ["O", "4f", 0.2877, 0.5529, 0.1866], ["Cl", "2e", 0.8228, 0.25, 0.2134]], "relaxed_in": "r²SCAN", "starting_structure": "a calculated one from the Open Quantum Materials Database"}, "values": {"band_gap_eV": 5.63, "gap_type": "indirect, but nearly direct", "valence_top_at": "zone-boundary point k = (0.5, 0, 0)", "conduction_bottom_at": "Γ", "least_direct_gap_eV": 5.65, "least_direct_gap_at": "zone-boundary point k = (0.5, 0, 0)", "band_gap_with_spin_orbit_eV": 5.63}, "ground_state": {"method": "r²SCAN", "program": "dft", "energy_above_hull_meV_per_atom": 57, "band_gap_eV": 4.55, "magnetic_order": "none"}, "notes_on_the_results": {"notes": ["Spin–orbit coupling doesn't change the gap in r²SCAN on this structure, and so is taken not to change HSE06's."], "on_the_method": {"known_error": "In our tests on 35 oxides of early transition metals to which it gave over 4 eV, HSE06's gap was always wider than the measured one, mostly an edge of absorption, by 1.0 eV on average."}}, "run_times": {"this_property": ["HSE06 single point with band energies (16 atoms, 16 k-points, bands at 2 k-points): 13 s on 16 vCPUs (Intel Xeon).", "r²SCAN+SOC single point with band energies (16 atoms, 36 k-points, with a search for the band edges over many further k-points): 14 s on 16 vCPUs (Intel Xeon).", "Together these used 7.2 vCPU-minutes.", "Of these, the runs added for a study of the band edges with spin–orbit coupling (methods run: r²SCAN+SOC) used 3.7 vCPU-minutes.", "A calculation may also rest on runs that weren't added for it."]}}